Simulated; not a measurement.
{"formula": "Tc2P3", "space_group": "C2/m", "property": "surface energy and work function", "of": {"face": "(2 0 -1)", "terminations": ["half a plane of TcP, with P at 0.25 Å beneath it as cut", "half a plane of TcP, with TcP at 1.71 Å beneath it as cut"]}, "method": {"name": "r²SCAN on a slab", "program": "dft", "known_error": "In our r²SCAN tests, work functions were 0.2 eV too low on average and up to 0.7 (37 faces of 16 crystals), and five elements' mean surface energies within 21% of measurement; compounds' are untested."}, "notes": ["The surface stress is rough: in our test on one face of a metal, it went from 0.8 to 1.9 N/m with the mesh and the thickness.", "The cut leaves half of one plane on each side, and a face that ends in a whole plane can have very different values.", "The cut breaks 17.0 Tc–P (2.29 to 2.42 Å), 10.6 Tc–Tc (2.91 to 3.11 Å) and 4.3 P–P (2.40 Å) bonds per nm², for the two new faces together.", "The slab's two sides differ, so its energy and stress are their means, and any pair of numbers is in the order of the terminations.", "The slab is bare and stoichiometric. A learned potential (PET-OMat) chose its cut and starting positions, from which r²SCAN relaxed it, with its middle held. A reconstruction may have been missed, and no other thickness was tried."], "structure": {"cell": {"a": 12.337, "b": 3.11, "c": 9.012, "beta": 123.94}, "sites": [["Tc", "4i", 0.1337, 0, 0.3548], ["Tc", "4i", 0.2498, 0, 0.1366], ["P", "4i", 0.0896, 0, 0.8228], ["P", "4i", 0.3895, 0, 0.4604], ["P", "4i", 0.402, 0, 0.8705]], "relaxed_in": "r²SCAN", "starting_structure": "a calculated one from the Materials Project", "slab": {"atoms": 60, "thickness_A": 18.3, "surface_cell": {"a": 6.22, "b": 7.72, "gamma": 78.4}}}, "values": {"mean_surface_energy_J_per_m2": 1.9, "work_function_eV": [4.82, 4.04], "mean_tensile_surface_stress_averaged_over_directions_N_per_m": 0.3, "outer_atoms_move_out_from_slab_middle_A": [{"Tc": -0.12, "P": -0.01}, {"Tc": -0.17, "P": 0.14}]}, "ground_state": {"method": "r²SCAN", "program": "dft", "energy_above_hull_meV_per_atom": 0, "magnetic_order": "none"}, "notes_on_the_results": {"notes": ["Another cut of this face gives 1.96 J/m², as the mean of its two sides."]}, "run_times": {"this_property": ["The learned potential PET-OMat, first guess at the structure, which DFT may not use (10 atoms): 9 s on 4 vCPUs (AMD EPYC).", "The learned potential PET-OMat, screening and relaxations of candidate slabs, 3 runs (at most 112 atoms): from 35 s (1 face) to 5.3 min (15 faces) on 16 vCPUs (AMD EPYC), summing to 7.2 min.", "r²SCAN relaxation in a fixed cell, 4 runs (cell with vacuum): from 29 s (20 atoms, 72 k-points, 7 steps) to 2.6 min (60 atoms, 30 k-points, 8 steps) on 16 vCPUs (AMD EPYC), summing to 5.0 min.", "r²SCAN single point, 8 runs: from 23 s (10 atoms, 1,386 k-points) to 2.6 min (60 atoms, 63 k-points, cell with vacuum) on 16 vCPUs (AMD EPYC), summing to 6.4 min.", "Together these used 5.0 vCPU-hours.", "These runs were for 4 cuts of its faces together."]}}